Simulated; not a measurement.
{"formula": "Sc4C3", "space_group": "I-43d", "property": "point defect", "of": {"defect": "Al on C's site"}, "method": {"name": "DD-RSH-CAM supercell at one k-point, with the atoms held where r²SCAN left them after a search in PBEsol, and corrected for its size", "program": "VASP 6.6.1, with our DFT code for the band gap and the permittivities, our DFT code for the step to the valence-band top, and pydefect 0.10.1 for the correction", "known_error": "Four deep acceptors' levels were 0.4 to 1.2 eV deeper than measured. Any check of this hybrid's levels against measurement, here or in the notes, used r²SCAN's step from the supercell's highest filled level to the valence-band top. None was repeated with the hybrid's own step, which is used here. That step is calculated in our DFT code, and is taken to be the same in VASP."}, "notes": ["Only the nearest neighbours are listed, so longer bonds may be left out.", "The remaining notes are on the crystal's structure and ground state.", "In an intermetallic compound, boride, carbide or silicide of a transition metal, the gap in r²SCAN can be too wide as well as too narrow."], "values": {"host_band_gap_eV": 0.86, "stable_charges": [0, -1], "transition_levels": [{"charges": "0/-1", "above_valence_band_eV": 0.05, "below_conduction_band_eV": 0.81}]}, "structure": {"cell": {"a": 7.203}, "sites": [["Sc", "16c", 0.0491, 0.0491, 0.0491], ["C", "12a", 0.375, 0, 0.25]], "relaxed_in": "r²SCAN", "starting_structure": "a calculated one from the Materials Project"}, "ground_state": {"method": "r²SCAN", "program": "our DFT code", "energy_above_hull_meV_per_atom": 0, "magnetic_order": "none"}, "notes_on_the_results": {"notes": ["Charges from +3 to −1 were calculated, in a supercell of 56 atoms whose images lie 10.2 Å apart. There, at one mean-value k-point, away from Γ, VASP relaxed 15 defect structures with PBEsol, and then, with r²SCAN, the best at each charge that the defect held. A relaxation stops, often at its first step in the second functional, once it is predicted to gain under 4 meV more in the first or 8 meV in the second, and that gain is counted. One that runs out of steps may have up to 50 meV left. The size correction (after Kumagai and Oba) uses a static permittivity of 52.", "VASP then ran DD-RSH-CAM on five of the defect's structures and on the perfect cell, with the atoms held. Those are the states that were stable in r²SCAN or might become so, and the hybrid hasn't tested any other charge. The valence-band top is the perfect cell's highest level, moved by DD-RSH-CAM's own step from its k-point to the true top, and the gap of 0.9 eV is DD-RSH-CAM's by our DFT code. The step from the perfect cell's highest filled level to the valence-band top is 0.72 eV, by two DD-RSH-CAM runs in our DFT code on r²SCAN's structures: the perfect supercell at its one k-point, and the crystal's own cell on a k-mesh. Having only one k-point shifts that level, usually downwards through the exact exchange, and counting the step from it cancels that error. DD-RSH-CAM's share of exact exchange falls from 100% at short range to 6% at long range, which is the inverse of the crystal's electronic permittivity, and is half way between at 0.3 Å.", "As the Fermi level rises through the gap, the defect's charge goes from 0 to −1. (0/−1) lies 0.05 eV above the valence-band top and 0.81 eV below the conduction-band bottom. No positive state was found to be stable in the gap (though the crossing (+1/0) lies only 0.08 eV inside the valence band).", "Counting from the valence-band top, the study from r²SCAN's energies, in HSE06's gap of 1.0 eV, has (0/−1) at 0.11 eV. That puts (0/−1) 0.90 eV below HSE06's conduction-band bottom.", "At a charge of −1, it has 8 Sc at 2.51 to 2.81 Å, where C had 8 Sc at 2.25 to 2.78 Å. At a charge of 0, with one unpaired electron and 62% of the atoms' spin on one Al and four Sc, it has 8 Sc at 2.53 to 2.83 Å, where C had 8 Sc at 2.25 to 2.78 Å."]}, "run_times": {"this_property": ["Our DFT code, r²SCAN DFPT permittivity and Born charges with their ground state (14 atoms, 6×6×6 k-mesh, 10×10×10 k-mesh for the density and further k-points of its own for the field's response): 34 s on 16 vCPUs (AMD EPYC).", "Our DFT code, RPA@r²SCAN dielectric matrix at one q-point with its ground state (14 atoms, 2×2×2 k-mesh, 780 empty bands, 150 eV screening cutoff): 13 s on 16 vCPUs (Intel Xeon).", "Our DFT code, DD-RSH-CAM single point (14 atoms, 5×5×5 k-mesh): 49 s on 16 vCPUs (Intel Xeon).", "Our DFT code, DD-RSH-CAM's screened stand-in single point with band energies (14 atoms, 5×5×5 k-mesh, bands at 2 k-points): 77 s on 16 vCPUs (AMD EPYC).", "Our DFT code, r²SCAN single point (14 atoms, 4×4×4 k-mesh): 8 s on 4 vCPUs (AMD EPYC).", "Our DFT code, HSE06 single point with band energies (14 atoms, 5×5×5 k-mesh, bands at 2 k-points): 63 s on 16 vCPUs (AMD EPYC).", "Our DFT code, r²SCAN single point with band energies (14 atoms, 5×5×5 k-mesh, bands at 4 k-points): 8 s on 4 vCPUs (AMD EPYC).", "Our DFT code, r²SCAN DFPT Γ-point phonons, permittivity and Born charges with their ground state (14 atoms, 6×6×6 k-mesh, 10×10×10 k-mesh for the density and further k-points of its own for the field's response): 57 s on 16 vCPUs (AMD EPYC).", "pydefect, finite-size charge corrections, 21 runs: 2 to 3 s each on 4 vCPUs, summing to 44 s.", "Our DFT code, DD-RSH-CAM single point of the perfect supercell for the step to the valence-band top (56 atoms, 1 k-point): 37 s on 16 vCPUs (Intel Xeon).", "Our DFT code, DD-RSH-CAM single point with band edges for the step to the valence-band top (14 atoms, 125 k-points): 21 s on 16 vCPUs (Intel Xeon).", "Its runs, timed or not, include those on the perfect crystal, and the semilocal search for the defect's structures."]}}